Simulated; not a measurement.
{"material": "amorphous Al₂Ti₂O₇ on 4H-SiC", "family": "amorphous insulators on GaN and silicon carbide", "design": {"channel": "4H-SiC", "host": "Ti", "guest": "Al", "share": 0.5, "nitrogen": 0}, "what": "one periodic stack of amorphous Al₂Ti₂O₇ and 4H-SiC(0001), with two interfaces", "formula": "Al20Ti20C120H24O82Si120", "method": "Quenched from the melt with the learned potential PET-MAD, and partly relaxed in r²SCAN with the channel's inner planes held. The barriers use this stack's line-up, HSE06 edges for the channel, and dielectric-dependent PBE0 edges for the vibrating glass. The channel is two mirrored halves, whose backs are capped with hydrogen and face each other across a gap.", "check_against_measurements": {"summary": "Barriers for holes were compared with 18 photoemission values from three groups, mostly of simple oxides on GaN. A change of insulator within one group's values was 0.63 eV off, against 1.03 eV for predicting no change, but among the metal oxides alone it was hardly better than predicting no change. Barriers for electrons failed the same check (1.6 eV off, no better than no change), and oxynitrides, the interface's own dipole and the other properties are unchecked.", "properties": {"barrier for holes": {"bar": "missed, with an error in a change of 0.63 eV, where 0.5 was allowed and predicting no change gives 1.03", "least_change_taken_as_resolved": "0.65 eV"}}, "failed": {"barrier for electrons": "an error in a change of 1.63 eV, against a bar of 0.50 and 1.60 for predicting no change"}}, "known_limit": "Against 12 measured cases on GaN and SiC, ten of this method's conduction edges were within about 0.8 eV, as often high as low. MgO's was about 3 eV too low, and that of an oxide of Al and Ti 1.5 eV too high. So a change in the barrier for electrons between insulators was no better than predicting none.", "caveats": ["By our own rule, a cell is partly crystallised if its cations' strongest Bragg peak is over half a perfect crystal's. Glassy ones have 0.15 to 0.4 of it, and some lie between.", "The hybrid's gaps of these glasses can miss those of real films by about 2 eV either way. Silica's is 9.9 eV against a measured 8.9 (Afanas'ev and Stesmans, 2000), and MgO's barriers on GaN are 2.3 eV for holes and 0.1 for electrons, against a measured 1.2 and 2.8 (Supardan and colleagues, 2019)."], "why_null": "On GaN, this method put the conduction edge about 3 eV too low for MgO, and 1.5 eV too high for an oxide of Al and Ti, so it gives no barrier for electrons for insulators like those.", "against_photoemission": "This very pair wasn't compared. In the check's Al₂O₃ on 4H-SiC, the insulator's conduction edge over the channel's valence edge is 0.82 eV below one group's measured value, and the barrier for holes is 0.71 eV above one group's measured value. In the check's Al₂Hf₂O₇ on 4H-SiC, the insulator's conduction edge over the channel's valence edge is 0.24 eV below one group's measured value, and the barrier for holes is 1.01 eV above one group's measured value. This design may miss by another amount.", "quench_ps": 13.8, "partly_crystallised": false, "strongest_bragg_peak_of_the_cations": 0.18, "barriers_ev": {"electrons": null, "holes": 2.319}, "r2scan_gap_at_one_k_point_ev": 1.928, "largest_force_left_ev_angstrom": 0.044, "structure_from_learned_potential": {"lattice_angstrom": [[9.228, 5.328, 0.0], [-9.228, 5.328, 0.0], [0.0, 0.0, 45.112]], "sites_fractional": [["Si", 0.0046, 0.5024, 0.6067], ["Si", 0.1672, 0.837, 0.6074], ["Si", 0.0029, 0.007, 0.6074], ["Si", 0.1676, 0.3363, 0.6071], ["Si", 0.3336, 0.6733, 0.6065], ["Si", 0.3342, 0.1715, 0.6083], ["Si", 0.4976, 0.4985, 0.6087], ["Si", 0.6671, 0.8341, 0.6072], ["Si", 0.504, 0.0045, 0.6082], ["Si", 0.6696, 0.3339, 0.6094], ["Si", 0.8343, 0.6694, 0.6076], ["Si", 0.8363, 0.1696, 0.6065], ["C", 0.1679, 0.6722, 0.5926], ["C", 0.3354, 0.0042, 0.5948], ["C", 0.1695, 0.1708, 0.5929], ["C", 0.3336, 0.5045, 0.5939], ["C", 0.5015, 0.8371, 0.593], ["C", 0.5028, 0.3343, 0.5944], ["C", 0.6658, 0.6659, 0.5942], ["C", 0.8344, 0.0013, 0.5934], ["C", 0.6689, 0.1693, 0.5939], ["C", 0.8345, 0.5013, 0.5945], ["C", 0.0012, 0.8379, 0.594], ["C", 0.0018, 0.335, 0.5927], ["Si", 0.1669, 0.6678, 0.5513], ["Si", 0.3337, 0.0008, 0.5522], ["Si", 0.1673, 0.1673, 0.5515], ["Si", 0.3334, 0.5008, 0.5519], ["Si", 0.5002, 0.8341, 0.5516], ["Si", 0.5005, 0.3333, 0.5523], ["Si", 0.6661, 0.6661, 0.5521], ["Si", 0.8335, 0.0001, 0.5516], ["Si", 0.6668, 0.1672, 0.5519], ["Si", 0.8328, 0.4998, 0.5522], ["Si", 0.0002, 0.8342, 0.5519], ["Si", 0.0004, 0.3335, 0.5514], ["C", 0.1667, 0.5, 0.5378], ["C", 0.3333, 0.8333, 0.5378], ["C", 0.1667, 1.0, 0.5378], ["C", 0.3333, 0.3333, 0.5378], ["C", 0.5, 0.6667, 0.5378], ["C", 0.5, 0.1667, 0.5378], ["C", 0.6667, 0.5, 0.5378], ["C", 0.8333, 0.8333, 0.5378], ["C", 0.6667, 1.0, 0.5378], ["C", 0.8333, 0.3333, 0.5378], ["C", 0.0, 0.6667, 0.5378], ["C", 0.0, 0.1667, 0.5378], ["Si", 0.1667, 0.5, 0.4958], ["Si", 0.3333, 0.8333, 0.4958], ["Si", 0.1667, 1.0, 0.4958], ["Si", 0.3333, 0.3333, 0.4958], ["Si", 0.5, 0.6667, 0.4958], ["Si", 0.5, 0.1667, 0.4958], ["Si", 0.6667, 0.5, 0.4958], ["Si", 0.8333, 0.8333, 0.4958], ["Si", 0.6667, 1.0, 0.4958], ["Si", 0.8333, 0.3333, 0.4958], ["Si", 0.0, 0.6667, 0.4958], ["Si", 0.0, 0.1667, 0.4958], ["C", 0.1667, 0.6667, 0.4819], ["C", 0.3333, 0.0, 0.4819], ["C", 0.1667, 0.1667, 0.4819], ["C", 0.3333, 0.5, 0.4819], ["C", 0.5, 0.8333, 0.4819], ["C", 0.5, 0.3333, 0.4819], ["C", 0.6667, 0.6667, 0.4819], ["C", 0.8333, 0.0, 0.4819], ["C", 0.6667, 0.1667, 0.4819], ["C", 0.8333, 0.5, 0.4819], ["C", 0.0, 0.8333, 0.4819], ["C", 0.0, 0.3333, 0.4819], ["Si", 0.1667, 0.6667, 0.44], ["Si", 0.3333, 0.0, 0.44], ["Si", 0.1667, 0.1667, 0.44], ["Si", 0.3333, 0.5, 0.44], ["Si", 0.5, 0.8333, 0.44], ["Si", 0.5, 0.3333, 0.44], ["Si", 0.6667, 0.6667, 0.44], ["Si", 0.8333, 0.0, 0.44], ["Si", 0.6667, 0.1667, 0.44], ["Si", 0.8333, 0.5, 0.44], ["Si", 0.0, 0.8333, 0.44], ["Si", 0.0, 0.3333, 0.44], ["C", 1.0, 0.5, 0.4262], ["C", 0.1667, 0.8333, 0.4262], ["C", 0.0, 0.0, 0.4262], ["C", 0.1667, 0.3333, 0.4262], ["C", 0.3333, 0.6667, 0.4262], ["C", 0.3333, 0.1667, 0.4262], ["C", 0.5, 0.5, 0.4262], ["C", 0.6667, 0.8333, 0.4262], ["C", 0.5, 1.0, 0.4262], ["C", 0.6667, 0.3333, 0.4262], ["C", 0.8333, 0.6667, 0.4262], ["C", 0.8333, 0.1667, 0.4262], ["Si", 1.0, 0.5, 0.3842], ["Si", 0.1667, 0.8333, 0.3842], ["Si", 0.0, 0.0, 0.3842], ["Si", 0.1667, 0.3333, 0.3842], ["Si", 0.3333, 0.6667, 0.3842], ["Si", 0.3333, 0.1667, 0.3842], ["Si", 0.5, 0.5, 0.3842], ["Si", 0.6667, 0.8333, 0.3842], ["Si", 0.5, 1.0, 0.3842], ["Si", 0.6667, 0.3333, 0.3842], ["Si", 0.8333, 0.6667, 0.3842], ["Si", 0.8333, 0.1667, 0.3842], ["C", 0.1667, 0.6667, 0.3702], ["C", 0.3333, 0.0, 0.3702], ["C", 0.1667, 0.1667, 0.3702], ["C", 0.3333, 0.5, 0.3702], ["C", 0.5, 0.8333, 0.3702], ["C", 0.5, 0.3333, 0.3702], ["C", 0.6667, 0.6667, 0.3702], ["C", 0.8333, 0.0, 0.3702], ["C", 0.6667, 0.1667, 0.3702], ["C", 0.8333, 0.5, 0.3702], ["C", 0.0, 0.8333, 0.3702], ["C", 0.0, 0.3333, 0.3702], ["H", 0.1667, 0.6667, 0.3465], ["H", 0.3333, 0.0, 0.3465], ["H", 0.1667, 0.1667, 0.3465], ["H", 0.3333, 0.5, 0.3465], ["H", 0.5, 0.8333, 0.3465], ["H", 0.5, 0.3333, 0.3465], ["H", 0.6667, 0.6667, 0.3465], ["H", 0.8333, 0.0, 0.3465], ["H", 0.6667, 0.1667, 0.3465], ["H", 0.8333, 0.5, 0.3465], ["H", 0.0, 0.8333, 0.3465], ["H", 0.0, 0.3333, 0.3465], ["Si", 0.0014, 0.5023, 0.0009], ["Si", 0.1625, 0.8295, 0.9992], ["Si", 0.9939, 0.9975, 0.9982], ["Si", 0.1666, 0.3368, 0.998], ["Si", 0.3332, 0.6657, 0.0005], ["Si", 0.3293, 0.1601, 0.9981], ["Si", 0.498, 0.4982, 0.0004], ["Si", 0.6635, 0.8363, 0.0013], ["Si", 0.4946, 0.9968, 0.9994], ["Si", 0.6653, 0.3359, 0.9998], ["Si", 0.8301, 0.6701, 0.9997], ["Si", 0.8334, 0.1735, 0.9998], ["C", 0.1665, 0.6666, 0.0142], ["C", 0.3291, 0.9962, 0.0136], ["C", 0.1639, 0.1661, 0.0116], ["C", 0.3329, 0.4992, 0.0139], ["C", 0.4983, 0.834, 0.0148], ["C", 0.4966, 0.33, 0.0132], ["C", 0.6641, 0.6682, 0.0141], ["C", 0.8312, 0.0038, 0.0135], ["C", 0.6627, 0.1672, 0.0129], ["C", 0.8322, 0.5026, 0.0135], ["C", 0.9979, 0.8332, 0.0135], ["C", 0.0006, 0.3357, 0.0141], ["Si", 0.1667, 0.6669, 0.0559], ["Si", 0.3324, 0.9993, 0.0555], ["Si", 0.1661, 0.1665, 0.0546], ["Si", 0.3331, 0.4997, 0.0556], ["Si", 0.4997, 0.8335, 0.0561], ["Si", 0.4991, 0.3322, 0.0555], ["Si", 0.6662, 0.667, 0.0559], ["Si", 0.8333, 0.001, 0.0555], ["Si", 0.6657, 0.1667, 0.0554], ["Si", 0.8331, 0.5006, 0.0557], ["Si", 0.9998, 0.8334, 0.0554], ["Si", 0.0006, 0.3337, 0.0558], ["C", 0.1667, 0.5, 0.0696], ["C", 0.3333, 0.8333, 0.0696], ["C", 0.1667, 1.0, 0.0696], ["C", 0.3333, 0.3333, 0.0696], ["C", 0.5, 0.6667, 0.0696], ["C", 0.5, 0.1667, 0.0696], ["C", 0.6667, 0.5, 0.0696], ["C", 0.8333, 0.8333, 0.0696], ["C", 0.6667, 1.0, 0.0696], ["C", 0.8333, 0.3333, 0.0696], ["C", 0.0, 0.6667, 0.0696], ["C", 0.0, 0.1667, 0.0696], ["Si", 0.1667, 0.5, 0.1116], ["Si", 0.3333, 0.8333, 0.1116], ["Si", 0.1667, 1.0, 0.1116], ["Si", 0.3333, 0.3333, 0.1116], ["Si", 0.5, 0.6667, 0.1116], ["Si", 0.5, 0.1667, 0.1116], ["Si", 0.6667, 0.5, 0.1116], ["Si", 0.8333, 0.8333, 0.1116], ["Si", 0.6667, 1.0, 0.1116], ["Si", 0.8333, 0.3333, 0.1116], ["Si", 0.0, 0.6667, 0.1116], ["Si", 0.0, 0.1667, 0.1116], ["C", 0.1667, 0.6667, 0.1256], ["C", 0.3333, 0.0, 0.1256], ["C", 0.1667, 0.1667, 0.1256], ["C", 0.3333, 0.5, 0.1256], ["C", 0.5, 0.8333, 0.1256], ["C", 0.5, 0.3333, 0.1256], ["C", 0.6667, 0.6667, 0.1256], ["C", 0.8333, 0.0, 0.1256], ["C", 0.6667, 0.1667, 0.1256], ["C", 0.8333, 0.5, 0.1256], ["C", 0.0, 0.8333, 0.1256], ["C", 0.0, 0.3333, 0.1256], ["Si", 0.1667, 0.6667, 0.1675], ["Si", 0.3333, 0.0, 0.1675], ["Si", 0.1667, 0.1667, 0.1675], ["Si", 0.3333, 0.5, 0.1675], ["Si", 0.5, 0.8333, 0.1675], ["Si", 0.5, 0.3333, 0.1675], ["Si", 0.6667, 0.6667, 0.1675], ["Si", 0.8333, 0.0, 0.1675], ["Si", 0.6667, 0.1667, 0.1675], ["Si", 0.8333, 0.5, 0.1675], ["Si", 0.0, 0.8333, 0.1675], ["Si", 0.0, 0.3333, 0.1675], ["C", 1.0, 0.5, 0.1813], ["C", 0.1667, 0.8333, 0.1813], ["C", 0.0, 0.0, 0.1813], ["C", 0.1667, 0.3333, 0.1813], ["C", 0.3333, 0.6667, 0.1813], ["C", 0.3333, 0.1667, 0.1813], ["C", 0.5, 0.5, 0.1813], ["C", 0.6667, 0.8333, 0.1813], ["C", 0.5, 1.0, 0.1813], ["C", 0.6667, 0.3333, 0.1813], ["C", 0.8333, 0.6667, 0.1813], ["C", 0.8333, 0.1667, 0.1813], ["Si", 1.0, 0.5, 0.2233], ["Si", 0.1667, 0.8333, 0.2233], ["Si", 0.0, 0.0, 0.2233], ["Si", 0.1667, 0.3333, 0.2233], ["Si", 0.3333, 0.6667, 0.2233], ["Si", 0.3333, 0.1667, 0.2233], ["Si", 0.5, 0.5, 0.2233], ["Si", 0.6667, 0.8333, 0.2233], ["Si", 0.5, 1.0, 0.2233], ["Si", 0.6667, 0.3333, 0.2233], ["Si", 0.8333, 0.6667, 0.2233], ["Si", 0.8333, 0.1667, 0.2233], ["C", 0.1667, 0.6667, 0.2372], ["C", 0.3333, 0.0, 0.2372], ["C", 0.1667, 0.1667, 0.2372], ["C", 0.3333, 0.5, 0.2372], ["C", 0.5, 0.8333, 0.2372], ["C", 0.5, 0.3333, 0.2372], ["C", 0.6667, 0.6667, 0.2372], ["C", 0.8333, 0.0, 0.2372], ["C", 0.6667, 0.1667, 0.2372], ["C", 0.8333, 0.5, 0.2372], ["C", 0.0, 0.8333, 0.2372], ["C", 0.0, 0.3333, 0.2372], ["H", 0.1667, 0.6667, 0.261], ["H", 0.3333, 0.0, 0.261], ["H", 0.1667, 0.1667, 0.261], ["H", 0.3333, 0.5, 0.261], ["H", 0.5, 0.8333, 0.261], ["H", 0.5, 0.3333, 0.261], ["H", 0.6667, 0.6667, 0.261], ["H", 0.8333, 0.0, 0.261], ["H", 0.6667, 0.1667, 0.261], ["H", 0.8333, 0.5, 0.261], ["H", 0.0, 0.8333, 0.261], ["H", 0.0, 0.3333, 0.261], ["O", 0.838, 0.6785, 0.6436], ["O", 0.0164, 0.8843, 0.6909], ["O", 0.1923, 0.0647, 0.9079], ["O", 0.4071, 0.8959, 0.7539], ["O", 0.836, 0.2069, 0.9641], ["O", 0.6291, 0.0629, 0.8609], ["Al", 0.0167, 0.4804, 0.7068], ["O", 0.6665, 0.677, 0.9179], ["O", 0.444, 0.2016, 0.8571], ["O", 0.9616, 0.9714, 0.9631], ["Al", 0.0727, 0.6987, 0.8249], ["O", 0.1978, 0.8097, 0.9107], ["Ti", 0.1798, 0.0253, 0.7645], ["O", 0.2348, 0.3412, 0.7503], ["O", 0.7433, 0.335, 0.7656], ["Al", 0.1494, 0.6688, 0.6615], ["Al", 0.7065, 0.8559, 0.7068], ["O", 0.5124, 0.9984, 0.6446], ["Al", 0.49, 0.8254, 0.9476], ["Ti", 0.8652, 0.0426, 0.7707], ["Ti", 0.6125, 0.1867, 0.8828], ["O", 0.705, 0.6884, 0.6987], ["O", 0.0376, 0.0543, 0.7463], ["O", 0.6753, 0.3211, 0.6457], ["O", 0.6491, 0.6516, 0.8042], ["O", 0.0329, 0.513, 0.6417], ["O", 0.1683, 0.3277, 0.6435], ["O", 0.331, 0.6285, 0.746], ["O", 0.7199, 0.3929, 0.8647], ["Al", 0.4107, 0.0259, 0.7282], ["O", 0.0761, 0.2618, 0.9059], ["O", 0.1537, 0.8137, 0.9628], ["O", 0.4727, 0.4739, 0.6438], ["O", 0.8484, 0.6965, 0.8685], ["O", 0.9152, 0.582, 0.8057], ["O", 0.9007, 0.877, 0.7892], ["Ti", 0.6423, 0.5069, 0.9371], ["Al", 0.5182, 0.8755, 0.8536], ["Al", 0.5496, 0.3887, 0.8672], ["O", 0.0499, 0.3284, 0.6964], ["O", 0.3295, 0.1352, 0.9625], ["O", 0.0423, 0.5441, 0.7456], ["Al", 0.5077, 0.8421, 0.6579], ["O", 0.485, 0.975, 0.9632], ["Ti", 0.2182, 0.72, 0.7614], ["O", 0.5621, 0.3882, 0.9071], ["O", 0.6907, 0.0601, 0.7711], ["O", 0.7289, 0.8585, 0.746], ["Al", 0.8123, 0.8323, 0.875], ["Ti", 0.4971, 0.6418, 0.8931], ["O", 0.2044, 0.6206, 0.6946], ["Al", 0.748, 0.2064, 0.7424], ["Ti", 0.0957, 0.2314, 0.7268], ["Ti", 0.0433, 0.0876, 0.8982], ["O", 0.9193, 0.2053, 0.7453], ["O", 0.8427, 0.0233, 0.6926], ["Al", 0.8065, 0.8302, 0.944], ["O", 0.3887, 0.4857, 0.6964], ["Al", 0.8766, 0.5567, 0.8777], ["O", 0.7704, 0.2493, 0.908], ["O", 0.5926, 0.1229, 0.7161], ["Al", 0.5574, 0.5182, 0.7117], ["Ti", 0.0172, 0.9947, 0.8196], ["O", 0.8242, 0.3439, 0.7076], ["Al", 0.0819, 0.6564, 0.9363], ["Ti", 0.2385, 0.7056, 0.883], ["Ti", 0.327, 0.028, 0.8353], ["Ti", 0.1881, 0.0156, 0.6738], ["Ti", 0.8798, 0.7057, 0.6825], ["O", 0.4336, 0.0362, 0.8056], ["O", 0.4698, 0.7919, 0.9097], ["O", 0.1399, 0.8415, 0.7568], ["O", 0.3339, 0.7003, 0.6435], ["O", 0.8122, 0.6764, 0.963], ["O", 0.0017, 0.5082, 0.9642], ["O", 0.1691, 0.354, 0.9627], ["O", 0.3447, 0.6746, 0.9646], ["O", 0.5803, 0.3779, 0.6989], ["O", 0.8661, 0.9285, 0.91], ["Al", 0.5184, 0.9525, 0.787], ["O", 0.1647, 0.8326, 0.6446], ["O", 0.6568, 0.8387, 0.9636], ["O", 0.0144, 0.028, 0.6436], ["O", 0.9522, 0.1191, 0.8051], ["O", 0.6448, 0.8066, 0.8626], ["O", 0.1841, 0.1862, 0.6901], ["O", 0.8548, 0.1764, 0.6427], ["O", 0.6834, 0.3585, 0.9623], ["O", 0.6523, 0.8317, 0.643], ["O", 0.0603, 0.619, 0.8611], ["O", 0.322, 0.1756, 0.6452], ["Ti", 0.6595, 0.278, 0.686], ["O", 0.204, 0.0998, 0.804], ["Al", 0.3204, 0.3469, 0.6652], ["O", 0.2045, 0.6997, 0.7996], ["Ti", 0.9759, 0.1598, 0.6681], ["O", 0.3611, 0.5193, 0.8027], ["O", 0.9776, 0.6105, 0.6876], ["O", 0.5093, 0.5218, 0.8581], ["O", 0.376, 0.6694, 0.8613], ["O", 0.117, 0.8795, 0.8317], ["Ti", 0.8313, 0.3469, 0.941], ["Al", 0.3617, 0.6313, 0.7076], ["Al", 0.3683, 0.505, 0.7648], ["O", 0.3669, 0.4902, 0.9115], ["O", 0.1568, 0.5595, 0.9145], ["O", 0.541, 0.5558, 0.7491], ["O", 0.4614, 0.0823, 0.9101], ["O", 0.3458, 0.8859, 0.8576], ["O", 0.5092, 0.4882, 0.9643], ["Al", 0.1939, 0.4192, 0.9265], ["O", 0.8192, 0.628, 0.7491], ["O", 0.9683, 0.0023, 0.8594], ["Ti", 0.8795, 0.5158, 0.7687], ["O", 0.3107, 0.9866, 0.6947], ["Ti", 0.732, 0.71, 0.7684], ["Ti", 0.5008, 0.6379, 0.8263], ["Ti", 0.2991, 0.0086, 0.9305], ["O", 0.8952, 0.5457, 0.9178], ["O", 0.3456, 0.1268, 0.7466], ["O", 0.5194, 0.8003, 0.6958], ["O", 0.5236, 0.8347, 0.8143]]}, "structure_after_r2scan": {"lattice_angstrom": [[9.228, 5.328, 0.0], [-9.228, 5.328, 0.0], [0.0, 0.0, 45.112]], "sites_fractional": [["Si", 0.0049, 0.501, 0.6068], ["Si", 0.1676, 0.8353, 0.6074], ["Si", 0.003, 0.005, 0.6071], ["Si", 0.1677, 0.3345, 0.6071], ["Si", 0.3342, 0.6714, 0.6064], ["Si", 0.3344, 0.1692, 0.6081], ["Si", 0.4978, 0.4964, 0.6088], ["Si", 0.6677, 0.8324, 0.6072], ["Si", 0.5045, 0.0026, 0.6085], ["Si", 0.6703, 0.3326, 0.6093], ["Si", 0.8348, 0.6679, 0.6075], ["Si", 0.8366, 0.1681, 0.6066], ["C", 0.1683, 0.6705, 0.5928], ["C", 0.3358, 0.0023, 0.595], ["C", 0.1697, 0.1693, 0.593], ["C", 0.3339, 0.5029, 0.5941], ["C", 0.502, 0.8356, 0.5931], ["C", 0.5032, 0.3328, 0.5945], ["C", 0.6662, 0.6644, 0.5944], ["C", 0.8345, 1.0, 0.5936], ["C", 0.6692, 0.1679, 0.5941], ["C", 0.8352, 0.5002, 0.5947], ["C", 0.0017, 0.8363, 0.5941], ["C", 0.0019, 0.3338, 0.593], ["Si", 0.167, 0.6676, 0.5513], ["Si", 0.3339, 0.0005, 0.5522], ["Si", 0.1673, 0.1671, 0.5515], ["Si", 0.3334, 0.5005, 0.5519], ["Si", 0.5002, 0.8338, 0.5516], ["Si", 0.5008, 0.333, 0.5523], ["Si", 0.666, 0.6657, 0.5521], ["Si", 0.8335, 0.9999, 0.5517], ["Si", 0.6669, 0.1668, 0.552], ["Si", 0.833, 0.4995, 0.5522], ["Si", 0.0003, 0.834, 0.5519], ["Si", 0.0004, 0.3333, 0.5515], ["C", 0.1667, 0.5, 0.5378], ["C", 0.3333, 0.8333, 0.5378], ["C", 0.1667, 1.0, 0.5378], ["C", 0.3333, 0.3333, 0.5378], ["C", 0.5, 0.6667, 0.5378], ["C", 0.5, 0.1667, 0.5378], ["C", 0.6667, 0.5, 0.5378], ["C", 0.8333, 0.8333, 0.5378], ["C", 0.6667, 1.0, 0.5378], ["C", 0.8333, 0.3333, 0.5378], ["C", 0.0, 0.6667, 0.5378], ["C", 0.0, 0.1667, 0.5378], ["Si", 0.1667, 0.5, 0.4958], ["Si", 0.3333, 0.8333, 0.4958], ["Si", 0.1667, 1.0, 0.4958], ["Si", 0.3333, 0.3333, 0.4958], ["Si", 0.5, 0.6667, 0.4958], ["Si", 0.5, 0.1667, 0.4958], ["Si", 0.6667, 0.5, 0.4958], ["Si", 0.8333, 0.8333, 0.4958], ["Si", 0.6667, 1.0, 0.4958], ["Si", 0.8333, 0.3333, 0.4958], ["Si", 0.0, 0.6667, 0.4958], ["Si", 0.0, 0.1667, 0.4958], ["C", 0.1667, 0.6667, 0.4819], ["C", 0.3333, 0.0, 0.4819], ["C", 0.1667, 0.1667, 0.4819], ["C", 0.3333, 0.5, 0.4819], ["C", 0.5, 0.8333, 0.4819], ["C", 0.5, 0.3333, 0.4819], ["C", 0.6667, 0.6667, 0.4819], ["C", 0.8333, 0.0, 0.4819], ["C", 0.6667, 0.1667, 0.4819], ["C", 0.8333, 0.5, 0.4819], ["C", 0.0, 0.8333, 0.4819], ["C", 0.0, 0.3333, 0.4819], ["Si", 0.1667, 0.6667, 0.44], ["Si", 0.3333, 0.0, 0.44], ["Si", 0.1667, 0.1667, 0.44], ["Si", 0.3333, 0.5, 0.44], ["Si", 0.5, 0.8333, 0.44], ["Si", 0.5, 0.3333, 0.44], ["Si", 0.6667, 0.6667, 0.44], ["Si", 0.8333, 0.0, 0.44], ["Si", 0.6667, 0.1667, 0.44], ["Si", 0.8333, 0.5, 0.44], ["Si", 0.0, 0.8333, 0.44], ["Si", 0.0, 0.3333, 0.44], ["C", 1.0, 0.5, 0.4262], ["C", 0.1667, 0.8333, 0.4262], ["C", 0.0, 0.0, 0.4262], ["C", 0.1667, 0.3333, 0.4262], ["C", 0.3333, 0.6667, 0.4262], ["C", 0.3333, 0.1667, 0.4262], ["C", 0.5, 0.5, 0.4262], ["C", 0.6667, 0.8333, 0.4262], ["C", 0.5, 1.0, 0.4262], ["C", 0.6667, 0.3333, 0.4262], ["C", 0.8333, 0.6667, 0.4262], ["C", 0.8333, 0.1667, 0.4262], ["Si", 1.0, 0.5, 0.3842], ["Si", 0.1667, 0.8333, 0.3842], ["Si", 0.0, 0.0, 0.3842], ["Si", 0.1667, 0.3333, 0.3842], ["Si", 0.3333, 0.6667, 0.3842], ["Si", 0.3333, 0.1667, 0.3842], ["Si", 0.5, 0.5, 0.3842], ["Si", 0.6667, 0.8333, 0.3842], ["Si", 0.5, 1.0, 0.3842], ["Si", 0.6667, 0.3333, 0.3842], ["Si", 0.8333, 0.6667, 0.3842], ["Si", 0.8333, 0.1667, 0.3842], ["C", 0.1667, 0.6667, 0.3702], ["C", 0.3333, 0.0, 0.3702], ["C", 0.1667, 0.1667, 0.3702], ["C", 0.3333, 0.5, 0.3702], ["C", 0.5, 0.8333, 0.3702], ["C", 0.5, 0.3333, 0.3702], ["C", 0.6667, 0.6667, 0.3702], ["C", 0.8333, 0.0, 0.3702], ["C", 0.6667, 0.1667, 0.3702], ["C", 0.8333, 0.5, 0.3702], ["C", 0.0, 0.8333, 0.3702], ["C", 0.0, 0.3333, 0.3702], ["H", 0.1667, 0.6667, 0.3465], ["H", 0.3333, 0.0, 0.3465], ["H", 0.1667, 0.1667, 0.3465], ["H", 0.3333, 0.5, 0.3465], ["H", 0.5, 0.8333, 0.3465], ["H", 0.5, 0.3333, 0.3465], ["H", 0.6667, 0.6667, 0.3465], ["H", 0.8333, 0.0, 0.3465], ["H", 0.6667, 0.1667, 0.3465], ["H", 0.8333, 0.5, 0.3465], ["H", 0.0, 0.8333, 0.3465], ["H", 0.0, 0.3333, 0.3465], ["Si", 0.0013, 0.5005, 0.0015], ["Si", 0.162, 0.828, 0.9995], ["Si", 0.9935, 0.9958, 0.9984], ["Si", 0.166, 0.3343, 0.9983], ["Si", 0.3322, 0.6637, 0.0007], ["Si", 0.3298, 0.1588, 0.9984], ["Si", 0.4972, 0.4966, 0.0008], ["Si", 0.6633, 0.8345, 0.0013], ["Si", 0.4934, 0.9943, 0.9994], ["Si", 0.6656, 0.3346, 0.0002], ["Si", 0.8298, 0.6679, 0.0001], ["Si", 0.833, 0.1717, 0.0001], ["C", 0.1663, 0.6655, 0.0144], ["C", 0.329, 0.9948, 0.0137], ["C", 0.164, 0.1643, 0.0115], ["C", 0.3321, 0.4976, 0.0139], ["C", 0.498, 0.8323, 0.0146], ["C", 0.4968, 0.3288, 0.0133], ["C", 0.6637, 0.6667, 0.0141], ["C", 0.8309, 0.0023, 0.0134], ["C", 0.6618, 0.1651, 0.0128], ["C", 0.8323, 0.501, 0.0137], ["C", 0.9976, 0.8318, 0.0135], ["C", 0.0004, 0.3338, 0.0143], ["Si", 0.1668, 0.6666, 0.056], ["Si", 0.3323, 0.9988, 0.0555], ["Si", 0.1661, 0.166, 0.0546], ["Si", 0.333, 0.4993, 0.0557], ["Si", 0.4997, 0.8332, 0.0561], ["Si", 0.4991, 0.3318, 0.0555], ["Si", 0.6661, 0.6668, 0.0559], ["Si", 0.8331, 0.0008, 0.0555], ["Si", 0.6653, 0.1661, 0.0554], ["Si", 0.8331, 0.5005, 0.0558], ["Si", 0.9998, 0.8331, 0.0555], ["Si", 0.0005, 0.3333, 0.0558], ["C", 0.1667, 0.5, 0.0696], ["C", 0.3333, 0.8333, 0.0696], ["C", 0.1667, 1.0, 0.0696], ["C", 0.3333, 0.3333, 0.0696], ["C", 0.5, 0.6667, 0.0696], ["C", 0.5, 0.1667, 0.0696], ["C", 0.6667, 0.5, 0.0696], ["C", 0.8333, 0.8333, 0.0696], ["C", 0.6667, 1.0, 0.0696], ["C", 0.8333, 0.3333, 0.0696], ["C", 0.0, 0.6667, 0.0696], ["C", 0.0, 0.1667, 0.0696], ["Si", 0.1667, 0.5, 0.1116], ["Si", 0.3333, 0.8333, 0.1116], ["Si", 0.1667, 1.0, 0.1116], ["Si", 0.3333, 0.3333, 0.1116], ["Si", 0.5, 0.6667, 0.1116], ["Si", 0.5, 0.1667, 0.1116], ["Si", 0.6667, 0.5, 0.1116], ["Si", 0.8333, 0.8333, 0.1116], ["Si", 0.6667, 1.0, 0.1116], ["Si", 0.8333, 0.3333, 0.1116], ["Si", 0.0, 0.6667, 0.1116], ["Si", 0.0, 0.1667, 0.1116], ["C", 0.1667, 0.6667, 0.1256], ["C", 0.3333, 0.0, 0.1256], ["C", 0.1667, 0.1667, 0.1256], ["C", 0.3333, 0.5, 0.1256], ["C", 0.5, 0.8333, 0.1256], ["C", 0.5, 0.3333, 0.1256], ["C", 0.6667, 0.6667, 0.1256], ["C", 0.8333, 0.0, 0.1256], ["C", 0.6667, 0.1667, 0.1256], ["C", 0.8333, 0.5, 0.1256], ["C", 0.0, 0.8333, 0.1256], ["C", 0.0, 0.3333, 0.1256], ["Si", 0.1667, 0.6667, 0.1675], ["Si", 0.3333, 0.0, 0.1675], ["Si", 0.1667, 0.1667, 0.1675], ["Si", 0.3333, 0.5, 0.1675], ["Si", 0.5, 0.8333, 0.1675], ["Si", 0.5, 0.3333, 0.1675], ["Si", 0.6667, 0.6667, 0.1675], ["Si", 0.8333, 0.0, 0.1675], ["Si", 0.6667, 0.1667, 0.1675], ["Si", 0.8333, 0.5, 0.1675], ["Si", 0.0, 0.8333, 0.1675], ["Si", 0.0, 0.3333, 0.1675], ["C", 1.0, 0.5, 0.1813], ["C", 0.1667, 0.8333, 0.1813], ["C", 0.0, 0.0, 0.1813], ["C", 0.1667, 0.3333, 0.1813], ["C", 0.3333, 0.6667, 0.1813], ["C", 0.3333, 0.1667, 0.1813], ["C", 0.5, 0.5, 0.1813], ["C", 0.6667, 0.8333, 0.1813], ["C", 0.5, 1.0, 0.1813], ["C", 0.6667, 0.3333, 0.1813], ["C", 0.8333, 0.6667, 0.1813], ["C", 0.8333, 0.1667, 0.1813], ["Si", 1.0, 0.5, 0.2233], ["Si", 0.1667, 0.8333, 0.2233], ["Si", 0.0, 0.0, 0.2233], ["Si", 0.1667, 0.3333, 0.2233], ["Si", 0.3333, 0.6667, 0.2233], ["Si", 0.3333, 0.1667, 0.2233], ["Si", 0.5, 0.5, 0.2233], ["Si", 0.6667, 0.8333, 0.2233], ["Si", 0.5, 1.0, 0.2233], ["Si", 0.6667, 0.3333, 0.2233], ["Si", 0.8333, 0.6667, 0.2233], ["Si", 0.8333, 0.1667, 0.2233], ["C", 0.1667, 0.6667, 0.2372], ["C", 0.3333, 0.0, 0.2372], ["C", 0.1667, 0.1667, 0.2372], ["C", 0.3333, 0.5, 0.2372], ["C", 0.5, 0.8333, 0.2372], ["C", 0.5, 0.3333, 0.2372], ["C", 0.6667, 0.6667, 0.2372], ["C", 0.8333, 0.0, 0.2372], ["C", 0.6667, 0.1667, 0.2372], ["C", 0.8333, 0.5, 0.2372], ["C", 0.0, 0.8333, 0.2372], ["C", 0.0, 0.3333, 0.2372], ["H", 0.1667, 0.6667, 0.261], ["H", 0.3333, 0.0, 0.261], ["H", 0.1667, 0.1667, 0.261], ["H", 0.3333, 0.5, 0.261], ["H", 0.5, 0.8333, 0.261], ["H", 0.5, 0.3333, 0.261], ["H", 0.6667, 0.6667, 0.261], ["H", 0.8333, 0.0, 0.261], ["H", 0.6667, 0.1667, 0.261], ["H", 0.8333, 0.5, 0.261], ["H", 0.0, 0.8333, 0.261], ["H", 0.0, 0.3333, 0.261], ["O", 0.8401, 0.6759, 0.6437], ["O", 0.0176, 0.8815, 0.6909], ["O", 0.1981, 0.0535, 0.9085], ["O", 0.4114, 0.8902, 0.754], ["O", 0.835, 0.2042, 0.9643], ["O", 0.6402, 0.0567, 0.8613], ["Al", 0.0194, 0.4759, 0.707], ["O", 0.6669, 0.6733, 0.9185], ["O", 0.4532, 0.1954, 0.8577], ["O", 0.9612, 0.9683, 0.9633], ["Al", 0.0817, 0.6928, 0.8256], ["O", 0.2128, 0.8053, 0.9118], ["Ti", 0.1842, 0.0204, 0.7644], ["O", 0.2374, 0.3323, 0.7506], ["O", 0.7491, 0.328, 0.7665], ["Al", 0.152, 0.6662, 0.6616], ["Al", 0.7096, 0.8507, 0.7068], ["O", 0.5137, 0.9959, 0.6449], ["Al", 0.4884, 0.8193, 0.9475], ["Ti", 0.8664, 0.0343, 0.7705], ["Ti", 0.6215, 0.1807, 0.883], ["O", 0.708, 0.6826, 0.699], ["O", 0.0397, 0.0469, 0.7463], ["O", 0.6782, 0.3211, 0.6459], ["O", 0.6525, 0.6433, 0.8046], ["O", 0.0334, 0.5116, 0.6419], ["O", 0.1677, 0.3236, 0.6438], ["O", 0.3352, 0.6218, 0.746], ["O", 0.7275, 0.3876, 0.8653], ["Al", 0.4156, 0.0204, 0.7283], ["O", 0.0827, 0.2527, 0.9057], ["O", 0.1549, 0.8123, 0.9629], ["O", 0.4723, 0.4699, 0.644], ["O", 0.8534, 0.6893, 0.8688], ["O", 0.923, 0.5763, 0.8067], ["O", 0.9034, 0.8685, 0.7897], ["Ti", 0.6408, 0.5024, 0.9383], ["Al", 0.5284, 0.8698, 0.8538], ["Al", 0.5574, 0.3826, 0.8678], ["O", 0.0533, 0.3244, 0.6971], ["O", 0.3345, 0.1342, 0.9626], ["O", 0.0459, 0.5375, 0.7461], ["Al", 0.5094, 0.8395, 0.658], ["O", 0.4794, 0.9683, 0.963], ["Ti", 0.2223, 0.7135, 0.7617], ["O", 0.5666, 0.3865, 0.9076], ["O", 0.694, 0.0535, 0.771], ["O", 0.7317, 0.8508, 0.7462], ["Al", 0.8195, 0.8263, 0.8749], ["Ti", 0.5015, 0.6318, 0.8931], ["O", 0.207, 0.6171, 0.6947], ["Al", 0.7524, 0.2017, 0.7422], ["Ti", 0.098, 0.225, 0.7268], ["Ti", 0.0507, 0.0785, 0.8989], ["O", 0.9218, 0.1983, 0.7455], ["O", 0.846, 0.0193, 0.6932], ["Al", 0.8071, 0.8269, 0.9443], ["O", 0.3908, 0.48, 0.6966], ["Al", 0.8851, 0.5517, 0.8781], ["O", 0.7789, 0.2493, 0.9083], ["O", 0.5972, 0.1176, 0.7163], ["Al", 0.5601, 0.5118, 0.7116], ["Ti", 0.0212, 0.9909, 0.8192], ["O", 0.8266, 0.3396, 0.7078], ["Al", 0.0885, 0.6531, 0.937], ["Ti", 0.2496, 0.6976, 0.8847], ["Ti", 0.3354, 0.017, 0.8369], ["Ti", 0.1906, 0.0096, 0.6735], ["Ti", 0.8826, 0.7018, 0.6822], ["O", 0.4402, 0.0287, 0.8064], ["O", 0.4671, 0.781, 0.9095], ["O", 0.1437, 0.8348, 0.758], ["O", 0.3349, 0.6988, 0.6436], ["O", 0.8113, 0.6725, 0.9632], ["O", 0.0035, 0.5062, 0.9647], ["O", 0.1683, 0.3484, 0.9629], ["O", 0.343, 0.6714, 0.9647], ["O", 0.5815, 0.3696, 0.6994], ["O", 0.8714, 0.9204, 0.91], ["Al", 0.5224, 0.9445, 0.7872], ["O", 0.1656, 0.8307, 0.6449], ["O", 0.6561, 0.836, 0.9634], ["O", 0.0136, 0.0238, 0.6436], ["O", 0.9527, 0.1108, 0.8051], ["O", 0.6514, 0.7998, 0.863], ["O", 0.1859, 0.1806, 0.6901], ["O", 0.8544, 0.1729, 0.6432], ["O", 0.685, 0.3583, 0.9625], ["O", 0.6531, 0.8289, 0.6431], ["O", 0.0703, 0.6159, 0.862], ["O", 0.3227, 0.1714, 0.6453], ["Ti", 0.6627, 0.2726, 0.6857], ["O", 0.2036, 0.096, 0.803], ["Al", 0.3205, 0.3416, 0.665], ["O", 0.2123, 0.6928, 0.7999], ["Ti", 0.9767, 0.1542, 0.6676], ["O", 0.3641, 0.51, 0.8026], ["O", 0.9804, 0.6077, 0.6884], ["O", 0.5126, 0.5128, 0.8583], ["O", 0.3825, 0.6618, 0.861], ["O", 0.1304, 0.8757, 0.8314], ["Ti", 0.8349, 0.3463, 0.9415], ["Al", 0.3643, 0.6262, 0.7075], ["Al", 0.3711, 0.4971, 0.7646], ["O", 0.3689, 0.4823, 0.9116], ["O", 0.1598, 0.5507, 0.9152], ["O", 0.5443, 0.5483, 0.7493], ["O", 0.4716, 0.08, 0.9105], ["O", 0.3576, 0.8805, 0.8587], ["O", 0.5064, 0.4855, 0.9646], ["Al", 0.196, 0.4096, 0.9268], ["O", 0.8228, 0.6196, 0.7501], ["O", 0.977, 0.9947, 0.8597], ["Ti", 0.8852, 0.5091, 0.7697], ["O", 0.3111, 0.9807, 0.6955], ["Ti", 0.7351, 0.7022, 0.7688], ["Ti", 0.5021, 0.628, 0.8263], ["Ti", 0.3106, 0.0051, 0.932], ["O", 0.9056, 0.5447, 0.9179], ["O", 0.3529, 0.1215, 0.7474], ["O", 0.522, 0.7952, 0.696], ["O", 0.5293, 0.827, 0.8144]]}, "definitions": "The barrier for holes is the channel's valence edge less the insulator's, and that for electrons is the insulator's conduction edge less the channel's. By our own rule, the glass's valence edge passes over one filled level for every 20 anions, which in oxides usually puts it 0.2 to 0.7 eV under the highest, and with nitrogen can put it further. Its conduction edge passes over up to as many empty levels that are spread over fewer than ten atoms.", "run_times": ["r²SCAN and HSE06 on the channel's crystal (8 atoms): 8 s on 16 vCPUs (Intel Xeon).", "melt, quench and vibrations of the glass with PET-MAD, 6 runs (110 atoms): 818 to 1,363 s each on 4 vCPUs (Intel Xeon).", "r²SCAN relaxation of the glass in the DFT code, 6 runs (110 atoms): 114 to 442 s each on 16 vCPUs (AMD EPYC, Intel Xeon).", "levels of the glass in the DFT code, once with HSE06 and twice with dielectric-dependent PBE0, 6 runs (110 atoms): 258 to 387 s each on 16 vCPUs (AMD EPYC, Intel Xeon).", "melt and quench of the insulator on the channel with PET-MAD, 10 runs (290 atoms): 735 to 1,549 s each on 16 vCPUs (AMD EPYC, Intel Xeon).", "r²SCAN relaxation of the stack in the DFT code, 10 runs (386 atoms): 196 to 386 s each on 16 vCPUs (AMD EPYC)."]}